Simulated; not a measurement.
{"formula": "Sc6Pd5Pt", "space_group": "Immm", "property": "electric field gradients and quadrupole couplings", "method": {"name": "r²SCAN", "program": "dft", "known_error": "In our tests on 74 crystals, 83 quadrupole couplings of various elements lay typically 10% from the measured ones, and within 25% four times in five, though small ones can be far off."}, "notes": ["Spin–orbit coupling is left out, which can move the gradients at and beside Pt. In our tests it moved some heavy elements' by next to nothing, and Bi's in Bi₂Se₃ by over half."], "caution": "Some of these results are doubtful; see the notes after them.", "structure": {"cell": {"a": 4.653, "b": 6.587, "c": 13.963}, "sites": [["Sc", "4g", 0, 0.2523, 0], ["Sc", "8l", 0, 0.2489, 0.3344], ["Pd", "2b", 0, 0.5, 0.5], ["Pd", "4i", 0, 0, 0.1665], ["Pd", "4j", 0.5, 0, 0.3315], ["Pt", "2c", 0.5, 0.5, 0]], "relaxed_in": "r²SCAN", "starting_structure": "a calculated one from the Alexandria database"}, "values": {"sites": null}, "ground_state": {"method": "r²SCAN", "program": "dft", "energy_above_hull_meV_per_atom": 0, "magnetic_order": "none"}, "notes_on_the_results": {"notes": ["The gradients are for atoms at rest. Vzz is the tensor's principal value of largest size, in 10²¹ V/m², and η its asymmetry. A site's number counts its element's sites in the structure's order. None is given as a value, since a gradient at Pt didn't settle.", "The gradient at Pt didn't settle, since its Vzz of about −1.89 changes by 0.57 on a coarser mesh of k-points.", "Vzz at other sites: Sc1 +0.64, Sc2 −0.64, Pd1 +0.51, Pd2 +0.23 (with η = 0.86, so of unsure sign), Pd3 −0.35. Vzz at Pd2 and Pd3 is unsure, since it changes much with the k-points.", "At another element's site that isn't called unsure, a coarser mesh of k-points may change the gradient by up to a quarter, or by 0.04 × 10²¹ V/m² where it is small."]}, "run_times": {"this_property": ["r²SCAN single point with electric field gradients, 2 runs (12 atoms, 800 eV cutoff): 22 s (432 k-points) and 57 s (960 k-points) on 16 vCPUs (AMD EPYC)."]}}